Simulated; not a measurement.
{"formula": "ZrTa5Nb6", "space_group": "Immm", "property": "electric field gradients and quadrupole couplings", "method": {"name": "r²SCAN", "program": "dft", "known_error": "In our tests on 74 crystals, 83 quadrupole couplings of various elements lay typically 10% from the measured ones, and within 25% four times in five, though small ones can be far off."}, "notes": ["The gradients are for atoms at rest. Vzz is the tensor's principal value of largest size. A coupling is the size of eQVzz/h, for the isotope's tabulated quadrupole moment Q (Stone, IAEA, INDC(NDS)-0833, 2021). A site's number counts its element's sites in the structure's order.", "Spin–orbit coupling is left out, which can move the gradients at and beside Ta. In our tests it moved some heavy elements' by next to nothing, and Bi's in Bi₂Se₃ by over half."], "caution": "Some of these results are doubtful; see the notes after them.", "values": {"sites": {"Zr": {"Vzz_1e21_V_per_m2": -1.17, "asymmetry": 0.81, "isotope": "91Zr", "quadrupole_coupling_size_MHz": 4.98, "highest_NQR_line_MHz": 1.36}, "Ta1": {"Vzz_1e21_V_per_m2": 6.84, "asymmetry": 0.04, "isotope": "181Ta", "quadrupole_coupling_size_MHz": 524, "highest_NQR_line_MHz": 112}, "Ta2": {"Vzz_1e21_V_per_m2": 2.22, "asymmetry": 0.55, "isotope": "181Ta", "quadrupole_coupling_size_MHz": 170, "highest_NQR_line_MHz": 35.2}, "Ta3": {"Vzz_1e21_V_per_m2": null}, "Nb1": {"Vzz_1e21_V_per_m2": -2.84, "asymmetry": 0.98, "isotope": "93Nb", "quadrupole_coupling_size_MHz": 22.0, "highest_NQR_line_MHz": 3.36}, "Nb2": {"Vzz_1e21_V_per_m2": 3.5, "asymmetry": 0.11, "Vzz_axis": "along its bonds to Ta and Zr", "isotope": "93Nb", "quadrupole_coupling_size_MHz": 27.1, "highest_NQR_line_MHz": 4.51}}}, "structure": {"cell": {"a": 4.708, "b": 6.67, "c": 14.054}, "sites": [["Zr", "2a", 0, 0, 0], ["Ta", "2d", 0.5, 0, 0.5], ["Ta", "4i", 0, 0, 0.3329], ["Ta", "4j", 0.5, 0, 0.1668], ["Nb", "4h", 0, 0.2393, 0.5], ["Nb", "8l", 0, 0.2542, 0.1705]], "relaxed_in": "r²SCAN", "starting_structure": "a calculated one from the Alexandria database"}, "ground_state": {"method": "r²SCAN", "program": "dft", "energy_above_hull_meV_per_atom": 43, "magnetic_order": "none"}, "notes_on_the_results": {"notes": ["In 10²¹ V/m², Vzz comes out as −2.51 (asymmetry 0.62) at Ta3. That isn't given as a value, since it changes much with the k-points.", "At Nb1, a coarser mesh of k-points changes the gradient by 5%.", "At Nb2, a coarser mesh of k-points changes the gradient by 7%.", "By Löwdin's projections, Nb1's d orbitals hold 4.43 electrons, and dxy + dx²−y² − (dxz + dyz)/2 − dz² is −0.02, with z along the axis of Vzz; Nb2's d orbitals hold 4.40 electrons, and dxy + dx²−y² − (dxz + dyz)/2 − dz² is −0.02, with z along the axis of Vzz. These counts move charge from anions to cations, so they compare only between sites with like neighbours, and to about 0.03 electron. A positive imbalance makes Vzz more positive, but uneven p orbitals, which aren't counted, often outweigh it.", "At Zr, Ta1 and Ta2, a coarser mesh of k-points may change the gradient by up to a quarter, or by 0.04 × 10²¹ V/m² where it is small.", "Where the asymmetry is near 1, Vzz's sign and axis say little."]}, "run_times": {"this_property": ["r²SCAN single point with electric field gradients, 2 runs (12 atoms): 12 s (432 k-points) and 19 s (960 k-points) on 16 vCPUs (AMD EPYC).", "r²SCAN single point (12 atoms, 432 k-points): 16 s on 16 vCPUs (AMD EPYC).", "Together these used 13 vCPU-minutes."]}}